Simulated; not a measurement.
{"formula": "CaRuO4", "space_group": "Pbcn", "property": "infrared spectrum", "method": {"name": "r²SCAN, from the harmonic vibrations at Γ and the Born charges, with those charges from Berry phases, and with the electronic permittivity in HSE06", "program": "dft", "known_error": "In our tests of r²SCAN on 200 measured infrared and Raman lines of 41 crystals, half of the frequencies were within 1.6% and nine in ten within 7%, soft ones worst, but no intensity was compared with a measurement; none of those tests was on a magnet."}, "notes": ["In our tests HSE06's electronic permittivity was 5% below the measured one in MnO, and 7 to 25% below PBEsol+U's in four oxides.", "By symmetry, the optical modes are 8Ag + 10B1g + 8B2g + 10B3g, seen in Raman spectra alone; 9B1u + 7B2u + 9B3u, seen in infrared spectra alone; and 8Au, seen in neither.", "Only a few kinds of bond are examined in naming a mode's motion, so it may also stretch others.", "The lines are at their harmonic, transverse frequencies. Stability away from Γ wasn't calculated. Intensities are areas, averaged over directions and for a mole of the formula as it's written. A relative one has the largest as 100, and is null where symmetry forbids the line. Brackets give the direction of the field that is absorbed. Only the main shares of the kinetic energy are given.", "The remaining notes are on the crystal's structure and ground state.", "r²SCAN can choose the wrong magnetic order, or give one to a crystal that really has none."], "caution": "The crystal's structure or ground state is in some doubt; see the notes after the results.", "structure": {"cell": {"a": 5.239, "b": 12.071, "c": 4.989}, "sites": [["Ca", "4c", 0, 0.1454, 0.25], ["Ru", "4c", 0, 0.4151, 0.25], ["O", "8d", 0.2172, 0.4659, 0.514], ["O", "8d", 0.1938, 0.3124, 0.0898]], "relaxed_in": "r²SCAN", "starting_structure": "a calculated one from the Open Quantum Materials Database"}, "values": {"infrared_active_lines": 25, "strongest_line_cm-1": 624, "its_intensity_km_per_mol": 1053, "total_intensity_km_per_mol": 4886, "highest_polar_longitudinal_frequency_cm-1": 835, "lines": [{"frequency_cm-1": 52, "symmetry": "B3u (∥ a)", "relative_intensity": 0, "raman_active": false, "kinetic_energy": "Ru 60%, O 25%, Ca 15%"}, {"frequency_cm-1": 57, "symmetry": "B3g", "relative_intensity": null, "raman_active": true, "kinetic_energy": "Ru 39%, Ca 32%, O 30%"}, {"frequency_cm-1": 60, "symmetry": "B1u (∥ c)", "relative_intensity": 0, "raman_active": false, "kinetic_energy": "Ru 50%, O 45%"}, {"frequency_cm-1": 69, "symmetry": "B1u (∥ c)", "relative_intensity": 28, "raman_active": false, "kinetic_energy": "O 53%, Ca 34%"}, {"frequency_cm-1": 73, "symmetry": "B3u (∥ a)", "relative_intensity": 14, "raman_active": false, "kinetic_energy": "O 65%, Ca 28%"}, {"frequency_cm-1": 74, "symmetry": "B1g", "relative_intensity": null, "raman_active": true, "kinetic_energy": "Ca 42%, Ru 41%, O 17%"}, {"frequency_cm-1": 94, "symmetry": "Ag", "relative_intensity": null, "raman_active": true, "kinetic_energy": "O 71%, Ca 20%"}, {"frequency_cm-1": 100, "symmetry": "Au", "relative_intensity": null, "raman_active": false, "kinetic_energy": "Ru 60%, O 32%"}, {"frequency_cm-1": 136, "symmetry": "B1g", "relative_intensity": null, "raman_active": true, "kinetic_energy": "O 77%, Ru 18%"}, {"frequency_cm-1": 154, "symmetry": "Au", "relative_intensity": null, "raman_active": false, "kinetic_energy": "O 94%"}, {"frequency_cm-1": 155, "symmetry": "B2g", "relative_intensity": null, "raman_active": true, "kinetic_energy": "O 75%, Ca 24%"}, {"frequency_cm-1": 157, "symmetry": "B1g", "relative_intensity": null, "raman_active": true, "kinetic_energy": "Ca 56%, Ru 34%"}, {"frequency_cm-1": 158, "symmetry": "B3g", "relative_intensity": null, "raman_active": true, "kinetic_energy": "O 43%, Ru 31%, Ca 27%"}, {"frequency_cm-1": 173, "symmetry": "B1u (∥ c)", "relative_intensity": 7, "raman_active": false, "kinetic_energy": "Ca 59%, O 33%"}, {"frequency_cm-1": 177, "symmetry": "B1u (∥ c)", "relative_intensity": 32, "raman_active": false, "kinetic_energy": "O 53%, Ru 29%, Ca 18%"}, {"frequency_cm-1": 180, "symmetry": "B3u (∥ a)", "relative_intensity": 1, "raman_active": false, "kinetic_energy": "O 62%, Ca 33%"}, {"frequency_cm-1": 182, "symmetry": "Ag", "relative_intensity": null, "raman_active": true, "kinetic_energy": "O 51%, Ca 31%, Ru 18%"}, {"frequency_cm-1": 190, "symmetry": "B2g", "relative_intensity": null, "raman_active": true, "kinetic_energy": "Ru 45%, O 36%, Ca 19%"}, {"frequency_cm-1": 190, "symmetry": "B3g", "relative_intensity": null, "raman_active": true, "kinetic_energy": "Ca 46%, Ru 35%, O 19%"}, {"frequency_cm-1": 197, "symmetry": "B3u (∥ a)", "relative_intensity": 0, "raman_active": false, "kinetic_energy": "Ca 57%, Ru 25%, O 18%"}, {"frequency_cm-1": 198, "symmetry": "B3g", "relative_intensity": null, "raman_active": true, "kinetic_energy": "Ca 74%"}, {"frequency_cm-1": 198, "symmetry": "B2u (∥ b)", "relative_intensity": 4, "raman_active": false, "kinetic_energy": "O 61%, Ca 32%"}, {"frequency_cm-1": 200, "symmetry": "Au", "relative_intensity": null, "raman_active": false, "kinetic_energy": "Ca 85%"}, {"frequency_cm-1": 217, "symmetry": "B1g", "relative_intensity": null, "raman_active": true, "kinetic_energy": "Ca 69%, Ru 21%"}, {"frequency_cm-1": 225, "symmetry": "B2u (∥ b)", "relative_intensity": 16, "raman_active": false, "kinetic_energy": "O 49%, Ca 43%"}, {"frequency_cm-1": 236, "symmetry": "Ag", "relative_intensity": null, "raman_active": true, "kinetic_energy": "O 51%, Ru 44%"}, {"frequency_cm-1": 253, "symmetry": "B2g", "relative_intensity": null, "raman_active": true, "kinetic_energy": "O 50%, Ru 28%, Ca 22%"}, {"frequency_cm-1": 268, "symmetry": "B3u (∥ a)", "relative_intensity": 0, "raman_active": false, "kinetic_energy": "O 62%, Ru 21%, Ca 18%"}, {"frequency_cm-1": 269, "symmetry": "B1u (∥ c)", "relative_intensity": 0, "raman_active": false, "kinetic_energy": "Ca 50%, O 35%, Ru 15%"}, {"frequency_cm-1": 270, "symmetry": "Ag", "relative_intensity": null, "raman_active": true, "kinetic_energy": "O 49%, Ca 42%"}, {"frequency_cm-1": 271, "symmetry": "B1g", "relative_intensity": null, "raman_active": true, "kinetic_energy": "O 78%, Ru 20%"}, {"frequency_cm-1": 277, "symmetry": "B3g", "relative_intensity": null, "raman_active": true, "kinetic_energy": "O 91%"}, {"frequency_cm-1": 287, "symmetry": "B2g", "relative_intensity": null, "raman_active": true, "kinetic_energy": "O 64%, Ca 28%"}, {"frequency_cm-1": 307, "symmetry": "B3g", "relative_intensity": null, "raman_active": true, "kinetic_energy": "O 54%, Ru 35%"}, {"frequency_cm-1": 308, "symmetry": "B1u (∥ c)", "relative_intensity": 18, "raman_active": false, "kinetic_energy": "O 88%"}, {"frequency_cm-1": 317, "symmetry": "Au", "relative_intensity": null, "raman_active": false, "kinetic_energy": "O 95%"}, {"frequency_cm-1": 319, "symmetry": "B3u (∥ a)", "relative_intensity": 26, "raman_active": false, "kinetic_energy": "O 71%, Ca 28%"}, {"frequency_cm-1": 324, "symmetry": "B1g", "relative_intensity": null, "raman_active": true, "kinetic_energy": "O 59%, Ca 22%, Ru 19%"}, {"frequency_cm-1": 325, "symmetry": "B2u (∥ b)", "relative_intensity": 3, "raman_active": false, "kinetic_energy": "O 97%"}, {"frequency_cm-1": 337, "symmetry": "B1g", "relative_intensity": null, "raman_active": true, "kinetic_energy": "O 75%, Ru 23%"}, {"frequency_cm-1": 346, "symmetry": "B3g", "relative_intensity": null, "raman_active": true, "kinetic_energy": "O 80%"}, {"frequency_cm-1": 390, "symmetry": "B3u (∥ a)", "relative_intensity": 5, "raman_active": false, "kinetic_energy": "O 96%"}, {"frequency_cm-1": 392, "symmetry": "B1u (∥ c)", "relative_intensity": 4, "raman_active": false, "kinetic_energy": "O 93%"}, {"frequency_cm-1": 415, "symmetry": "Ag", "relative_intensity": null, "raman_active": true, "kinetic_energy": "O 98%"}, {"frequency_cm-1": 430, "symmetry": "B2u (∥ b)", "relative_intensity": 38, "raman_active": false, "kinetic_energy": "O 77%, Ru 21%"}, {"frequency_cm-1": 435, "symmetry": "Au", "relative_intensity": null, "raman_active": false, "kinetic_energy": "O 95%"}, {"frequency_cm-1": 449, "symmetry": "B2g", "relative_intensity": null, "raman_active": true, "kinetic_energy": "O 97%"}, {"frequency_cm-1": 455, "symmetry": "B1g", "relative_intensity": null, "raman_active": true, "kinetic_energy": "O 95%"}, {"frequency_cm-1": 459, "symmetry": "B3g", "relative_intensity": null, "raman_active": true, "kinetic_energy": "O 92%"}, {"frequency_cm-1": 470, "symmetry": "Au", "relative_intensity": null, "raman_active": false, "kinetic_energy": "O 89%"}, {"frequency_cm-1": 480, "symmetry": "B2u (∥ b)", "relative_intensity": 0, "raman_active": false, "kinetic_energy": "O 99%"}, {"frequency_cm-1": 487, "symmetry": "Ag", "relative_intensity": null, "raman_active": true, "kinetic_energy": "O 96%"}, {"frequency_cm-1": 498, "symmetry": "B2g", "relative_intensity": null, "raman_active": true, "kinetic_energy": "O 93%"}, {"frequency_cm-1": 623, "symmetry": "B3u (∥ a)", "relative_intensity": 7, "raman_active": false, "kinetic_energy": "O 84%, Ru 16%", "motion": "stretches Ru–O"}, {"frequency_cm-1": 624, "symmetry": "B1u (∥ c)", "relative_intensity": 100, "raman_active": false, "kinetic_energy": "O 84%, Ru 16%", "motion": "stretches Ru–O"}, {"frequency_cm-1": 672, "symmetry": "B3g", "relative_intensity": null, "raman_active": true, "kinetic_energy": "O 91%", "motion": "stretches Ru–O"}, {"frequency_cm-1": 681, "symmetry": "B1g", "relative_intensity": null, "raman_active": true, "kinetic_energy": "O 91%", "motion": "stretches Ru–O"}, {"frequency_cm-1": 688, "symmetry": "B2u (∥ b)", "relative_intensity": 51, "raman_active": false, "kinetic_energy": "O 90%", "motion": "stretches Ru–O"}, {"frequency_cm-1": 696, "symmetry": "B3g", "relative_intensity": null, "raman_active": true, "kinetic_energy": "O 88%", "motion": "stretches Ru–O"}, {"frequency_cm-1": 699, "symmetry": "Ag", "relative_intensity": null, "raman_active": true, "kinetic_energy": "O 96%", "motion": "stretches Ru–O"}, {"frequency_cm-1": 699, "symmetry": "B3u (∥ a)", "relative_intensity": 62, "raman_active": false, "kinetic_energy": "O 86%", "motion": "stretches Ru–O"}, {"frequency_cm-1": 699, "symmetry": "B1g", "relative_intensity": null, "raman_active": true, "kinetic_energy": "O 89%", "motion": "stretches Ru–O"}, {"frequency_cm-1": 703, "symmetry": "B2g", "relative_intensity": null, "raman_active": true, "kinetic_energy": "O 96%", "motion": "stretches Ru–O"}, {"frequency_cm-1": 713, "symmetry": "B1u (∥ c)", "relative_intensity": 7, "raman_active": false, "kinetic_energy": "O 86%", "motion": "stretches Ru–O"}, {"frequency_cm-1": 717, "symmetry": "Au", "relative_intensity": null, "raman_active": false, "kinetic_energy": "O 95%", "motion": "stretches Ru–O"}, {"frequency_cm-1": 771, "symmetry": "B2u (∥ b)", "relative_intensity": 38, "raman_active": false, "kinetic_energy": "O 95%", "motion": "stretches Ru–O"}, {"frequency_cm-1": 813, "symmetry": "B2g", "relative_intensity": null, "raman_active": true, "kinetic_energy": "O 88%", "motion": "stretches Ru–O"}, {"frequency_cm-1": 823, "symmetry": "Ag", "relative_intensity": null, "raman_active": true, "kinetic_energy": "O 89%", "motion": "stretches Ru–O"}, {"frequency_cm-1": 829, "symmetry": "Au", "relative_intensity": null, "raman_active": false, "kinetic_energy": "O 88%", "motion": "stretches Ru–O"}]}, "ground_state": {"method": "r²SCAN", "program": "dft", "energy_above_hull_meV_per_atom": 3, "magnetic_order": "antiferromagnetic"}, "notes_on_the_results": {"notes": ["The Born charges, as means over directions and each element's atoms, are 2.76 for Ca, 4.99 for Ru and −1.94 for O. A line's dipole needn't follow from the mean Born charges, since their principal values run from 3.65 to 6.53 for Ru and from −3.46 to −0.83 for O.", "The remaining notes are on the crystal's structure and ground state.", "Without a U, the gap in r²SCAN of a compound with moments on an open d shell can be several times too narrow.", "The ground state leaves out spin–orbit coupling, which is strong on Ru, and can change or remove the moments, and with them the order and any gap."]}, "run_times": {"this_property": ["r²SCAN finite-difference Γ-point phonons with their ground state, 2 runs (24 atoms, spin-polarised): 31 min (80 k-points) and 60 min (294 k-points) on 16 vCPUs (AMD EPYC).", "r²SCAN single point with Berry-phase polarisation, 19 runs (24 atoms, 168 k-points, spin-polarised): 2.7 to 4.5 min each on 16 vCPUs (AMD EPYC), summing to 71 min.", "HSE06 single point (24 atoms, 36 k-points, spin-polarised): 92 s on 16 vCPUs (AMD EPYC).", "HSE06 DFPT permittivity and Born charges with their ground state (24 atoms, 36 k-points, spin-polarised): 45 min on 32 vCPUs (AMD EPYC).", "Together these used 68 vCPU-hours."]}}